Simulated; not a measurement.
{"series": "The residual resistivity of carbides with S on sites of C, about 3 for each 100 of all the crystal's sites", "what_changes": "the host", "about": "These values are gathered from the members' own records, and the series may have further members that aren't given here. A pair of members is compared in the methods that have both. The methods disagree on it if two put it in opposite orders, each by more than any stated margin, and it's otherwise too close to tell if one is within that margin. Signs are counted likewise. A percentage is null where the mean size is within the margin. Agreement between methods doesn't show that they're right.", "quantities": [{"quantity": "the residual resistivity, in µΩ·cm", "methods_and_checks": ["The Kubo–Greenwood formula on plane-wave DFT in VASP, with our own extrapolation from an added scattering rate η to none, in three random supercells of about 200 sites, with their atoms at rest after relaxations by a learned potential and then PBEsol. The cells' scatter leaves a value unsure by several per cent or more, in all the methods alike, so close members' order is unsure. We didn't calculate whether a crystal would hold so much disorder. We compared about 680 of our results with about 3 defects for each 100 sites, in PBEsol, with the dilute limit by another method and program, which they needn't match exactly. In hosts with ample carriers, about 530 defects with no spin gave a median of 0.99 times that limit, with four fifths between 0.78 and 1.22 times, and all between 0.3 and 2.5. Another 70 weak scatterers, whose limit is under 5 µΩ·cm, gave 0.8 to 2.3 times, and 34 that were run with spin 0.2 to 1.9. In semimetals and other hosts with few carriers, 46 gave 0.1 to 3.3 times. That leaves out the cases that we call unresolved and ten whose guests lay in another place, and no larger amount was compared. The functionals share these errors, so their spread is no bound on them. This method narrowly passed its lab check on crystals. r²SCAN (or PBEsol, for three with moments) was off by a factor of 1.32 on average, where our limit for passing is 1.35, against the measured residual resistivities of 21 crystals with 2 to 26% of vacancies or solutes. It gave 0.6 to 1.3 times the measured value, but 3.5 times for one nitride whose perfect crystal is unstable. It put in the right order all ten pairs that differ only in amount, and whose measured values differ by over 20%. None had interstitials or exchanged atoms, and none was of NiAl, TiN, Ru, Mo, Rh or Ir."], "members": [{"member": "TaC (rock salt), with 2.9 for each 100 of all its sites, which is 6% of its C sites", "r²SCAN": 30.9, "PBEsol": 29.4, "LDA": 29.7}, {"member": "WC (WC type), with 2.9 for each 100 of all its sites, which is 6% of its C sites", "note": "In r²SCAN, PBEsol and LDA the cells differ so much that the value is over 15% unsure. In r²SCAN, PBEsol and LDA a higher range of η moves the value by over 20%. In r²SCAN, PBEsol and LDA the cells have so few levels near the Fermi level that the extrapolation is doubtful.", "r²SCAN": 32.1, "PBEsol": 33.9, "LDA": 33.9}], "agreement": {"margin": 2.0, "all methods": {"on_each_member's_sign": {"agree": 2, "disagree": 0}, "on_each_pair's_order": {"agree": 0, "disagree": 0, "too_close_to_tell": 1}}, "PBEsol against r²SCAN": {"on_each_member's_sign": {"agree": 2, "disagree": 0}, "on_each_pair's_order": {"agree": 0, "disagree": 0, "too_close_to_tell": 1}, "mean_difference": 0.15, "mean_absolute_difference_as_percent_of_the_mean_size": 5.2, "mean_absolute_difference_in_changes_between_members_as_percent_of_their_mean_size": null}, "LDA against r²SCAN": {"on_each_member's_sign": {"agree": 2, "disagree": 0}, "on_each_pair's_order": {"agree": 0, "disagree": 0, "too_close_to_tell": 1}, "mean_difference": 0.3, "mean_absolute_difference_as_percent_of_the_mean_size": 4.8, "mean_absolute_difference_in_changes_between_members_as_percent_of_their_mean_size": null}}}]}